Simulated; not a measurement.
{"formula": "Ba3Zn4In2", "space_group": "C2/m", "property": "optical response and colour of a metal", "method": {"name": "r²SCAN", "program": "dft", "known_error": "In our tests on 21 metals, its reflectance near 633 nm missed the measured one by 4 percentage points in the median, but by 19 to 28 in copper, TiN and AuAl₂, and in an earlier test by 38 in VN."}, "notes": ["The spectrum is that of independent particles, without local fields or spin–orbit coupling. The free electrons' damping isn't calculated, but taken as 0.1 eV. The transitions between bands are smeared by 0.1 eV, and their lifetimes, which would smooth peaks and dips, are left out.", "A reflectance is a flat surface's at normal incidence, and the colour is that of its mirror reflection in daylight. They and ε are means over polarisations. The film is free-standing and has that mean ε, and the sunlight is AM1.5G. The sphere is far smaller than the wavelength, and a value for a range is a mean over photon energy. The dip is the lowest clear local minimum from 390 to 750 nm, and its place is only rough.", "The lowest plasmon is taken as the first energy at which ε₁ rises through zero with an ε₂ under 2, or under 5 if that zero is sharp. The strongest peak of energy loss can lie far higher. Over 8 eV ε₁ often grazes zero, so the plasmon can be many eV wide, and another zero could have counted. Its energy hasn't been tested against measurement."], "values": {"unscreened_plasma_energy_of_free_electrons_eV": 2.58, "least_unscreened_plasma_energy_over_polarisations_eV": 1.78, "polarisation_of_plasmon_and_onset": "in the direction in which the crystal conducts best", "lowest_plasmon_eV": 9.54, "interband_onset_eV": null, "reflectance_percent": {"450 nm": 46, "550 nm": 49, "633 nm": 58, "650 nm": 59}, "permittivity_at_633_nm": {"ε1": -6.4, "ε2": 13}, "dip_in_reflectance": {"wavelength_nm": 410, "reflectance_percent": 42}, "interband_ε2": {"0.5 eV": 61, "0.75 eV": 41, "1 eV": 36, "1.25 eV": 29, "1.5 eV": 22, "2 eV": 12, "3 eV": 8.6, "5 eV": 4.9}, "plasmonic_quality_−ε1/ε2_at_633_nm": 0.5, "colour_CIELAB": {"L*": 77, "a*": 4, "b*": 5, "C*": 7}, "sunlight_absorbed_by_an_opaque_piece_percent": 42, "daylight_through_a_10_nm_film_percent": 38, "width_of_hyperbolic_range_eV": 0.0, "absorption_of_a_small_sphere_in_water_um2_per_um3": {"400 to 700 nm": 24, "700 to 1350 nm": 5.6}, "mean_interband_ε2_from_800_to_2500_nm": 36}, "structure": {"cell": {"a": 12.729, "b": 4.769, "c": 9.447, "beta": 110.75}, "sites": [["Ba", "2a", 0, 0, 0], ["Ba", "4i", 0.3782, 0, 0.3157], ["Zn", "4i", 0.1178, 0, 0.4225], ["Zn", "4i", 0.2681, 0, 0.9418], ["In", "4i", 0.3316, 0, 0.6827]], "relaxed_in": "r²SCAN", "starting_structure": "a calculated one from the Alexandria database"}, "ground_state": {"method": "r²SCAN", "program": "dft", "energy_above_hull_meV_per_atom": 72, "magnetic_order": "none"}, "notes_on_the_results": {"notes": ["The free electrons' plasma energy is 2.58 eV (3.2 along b, 2.6 at 24° from c and 1.8 at 45° from a). The plasmon is given for light polarised in the direction in which the crystal conducts best. With the transitions between bands, the lowest plasmon lies at 9.54 eV, where that polarisation's ε₁ rises through zero and ε₂, with the free electrons' part, is 0.59.", "For light polarised in the direction in which the crystal conducts best, the ε₂ of the transitions between bands is already over 1 at 0.3 eV, the lowest energy that is looked at, so no onset is given. A clear window, in which it stays under 1 just above the plasmon, is looked for only where the plasmon lies under 5 eV.", "At 633 nm, by axis, ε is −11 + 14i at 18° from c, −7.2 + 13i along b and −1.2 + 12i at 38° from a. Depending on the polarisation, the reflectance runs from 49 to 65%, a contrast of 16 points.", "The absorption of a small sphere of it in water has no strong, clear peak between 0.5 and 5 eV, but rises to 112 μm² per μm³ by 5 eV. The sphere's plasmon needs ε₁ near −3.5 and a small ε₂.", "From 2.08 eV to 3.38 eV, ε₁ is negative for one polarisation and positive for another, and that is the widest of several such stretches. But to count as hyperbolic it has to be larger in size than ε₂ in both, and no such range is 0.05 eV wide. Within that stretch it comes nearest at 2.36 eV, where ε is −4.7 + 10i at 11° from c and 2.6 + 10i at 32° from a."]}, "run_times": {"this_property": ["r²SCAN single point with independent-particle optics (9 atoms, 240 k-points, 120-point k-mesh for the optics, 141 bands, k·p interpolation between the k-points): 2.2 min on 4 vCPUs (AMD EPYC)."]}}